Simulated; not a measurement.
{"formula": "Cs2Sr2PuO6", "space_group": "C2/m", "property": "relaxed structure and formation energy", "method": {"name": "r²SCAN", "program": "dft", "known_error": "On compounds of Pa to Cm in our tests, with or without rVV10, it missed over 50 measured formation enthalpies by 0.07 to 0.08 eV per atom and 147 volumes by 2.2% on average."}, "notes": ["A learned potential took the relaxation's first steps, and DFT finished it. No distortion of lower symmetry was looked for, except any that an order of spins or orbitals brings, so the crystal may be unstable against one.", "The values with spin–orbit coupling rest on a further run, with no atom moved and the spins started along c. All the others leave it out. With Pa to Cm we haven't tested the coupling's effect on the formation energy against measurement, and it can differ much between functionals and between programs.", "The hull is built from a list of measured and predicted phases of these elements, in the same method. Most of those were relaxed by a learned potential and then loosely by DFT, which in a few left the potential's cell as it was.", "In our tests the cohesive energies of Th to Cm missed by up to 1 eV per atom.", "The density takes Pu's mass number as 244.", "A label such as O1 counts that element's sites, in the structure's order.", "The formation energy is relative to bcc Cs, fcc Sr (ferromagnetic in r²SCAN, unlike the real metal; the moments lower that metal by about 8 meV per Sr atom), distorted δ-Pu (not its usual form, antiferromagnetic in r²SCAN, unlike the real metal) and O₂ molecules.", "Our list of phases has no other structure of this formula, so none was compared.", "A partly filled 5f shell has several states in r²SCAN, and a calculation can end in one that is up to 0.1 eV per atom above the lowest, with another gap and another ranking of the magnetic orders.", "The moments on plutonium are the spins alone, without the orbital moment, which opposes the spin and is usually as large or larger. The real moments on plutonium, and their order, may be quite different, or they may vanish.", "Plutonium has no stable isotope, so this crystal is radioactive.", "r²SCAN can choose the wrong magnetic order, or give one to a crystal that really has none."], "caution": "Some of these results are doubtful; see the notes after them.", "values": {"formation_energy_eV_per_atom": -2.617, "energy_above_hull_meV_per_atom": 27, "cohesive_energy_eV_per_atom": 4.91, "band_gap_eV": 0.92, "gap_is_direct": false, "least_direct_gap_eV": 1.0, "density_g_per_cm3": 5.53, "volume_Å3_per_atom": 21.34, "magnetic_order": "ferromagnetic", "kind_of_order_is_decided_in_this_method": false, "net_moment_μB_per_formula_unit": 2.0, "formation_energy_with_spin_orbit_eV_per_atom": -2.662, "band_gap_with_spin_orbit_eV": 0.86, "dimensions_of_bonding": 3, "is_polar": false, "nearest_neighbours_Å": {"Pu–O": 2.08, "Sr–O": 2.5, "Cs–O": 3.02}, "neighbours": {"Cs": "6 O (2 at 3.02, 2 at 3.05 and 2 at 3.33 Å)", "Sr": "6 O (2 at 2.50, 2 at 2.53 and 2 at 2.56 Å)", "Pu": "6 O (4 at 2.08 and 2 at 2.09 Å) [PuO₆ octahedron, angles 85 to 95°]", "O1": "1 Pu at 2.09 Å, 2 Sr at 2.53 Å and 2 Cs at 3.02 Å", "O2": "1 Pu at 2.08 Å, 2 Sr at 2.50 and 2.56 Å and 2 Cs at 3.05 and 3.33 Å"}, "shortest_distances_of_other_pairs_Å": {"Sr–Sr": 3.5, "Cs–Cs": 3.6, "Sr–Pu": 3.61}, "lowest_mixture_of_other_formulas": [{"formula": "Cs2PuO4", "space_group": "I4/mmm", "share_of_atoms": 0.636, "formation_energy_eV_per_atom": -2.454, "structure_is_from": "the Materials Project"}, {"formula": "SrO", "space_group": "Fm-3m", "share_of_atoms": 0.364, "formation_energy_eV_per_atom": -2.976, "structure_is_from": "the Materials Project"}], "energy_above_that_mixture_meV_per_atom": 27}, "structure": {"cell": {"a": 6.342, "b": 10.727, "c": 7.212, "beta": 106.9}, "sites": [["Cs", "4g", 0, 0.1701, 0], ["Sr", "4h", 0, 0.3367, 0.5], ["Pu", "2c", 0, 0, 0.5], ["O", "4i", 0.2206, 0, 0.3332], ["O", "8j", 0.1904, 0.1435, 0.6596]], "relaxed_in": "r²SCAN", "before_relaxation": {"source": "a calculated one from the Alexandria database", "space_group": "C2/m", "cell": {"a": 6.382, "b": 10.809, "c": 7.276, "beta": 106.49}, "sites": [["Cs", "4g", 0, 0.1694, 0], ["Sr", "4h", 0, 0.3362, 0.5], ["Pu", "2c", 0, 0, 0.5], ["O", "4i", 0.2209, 0, 0.3341], ["O", "8j", 0.1902, 0.1432, 0.6599]]}}, "notes_on_the_results": {"notes": ["Through its 6 O, Sr shares edges with 3 Sr and 3 Pu. Through its 6 O, Pu shares edges with 6 Sr. That count leaves out Cs.", "The magnetic order is undecided, since the lowest states are too close to rank with confidence.", "The gap depends on the order: in r²SCAN and on the same k-points, another state, with opposed spins and no net moment, has a gap that is 0.08 eV wider.", "A distortion to a lower symmetry shifts atoms by up to 0.01 Å, which is averaged out in the structure that is given.", "The band gap is indirect, from a point near k = (0.29, 0.85, −0.36) to Γ. Both edges of the gap belong to the majority spin. The least direct gap within one spin lies at the zone-boundary point k = (0, 1, 0). r²SCAN puts the filled 5f levels of plutonium too high and the empty ones too low, so the real gap may be much wider than r²SCAN's, as it was by 1.5 to 2 eV in our tests of three dioxides. Here k is in the reciprocal axes of the conventional cell."]}, "run_times": {"relaxation_and_ground_state": ["The learned potential PET-OMat, first guess at the structure, which DFT may not use (11 atoms): 8 s on 4 vCPUs (Intel Xeon).", "r²SCAN single point, 6 runs: from 7 s (11 atoms, 48 k-points, light settings) to 34 s (22 atoms, 24 k-points, spin-polarised, light settings) on 4 vCPUs, summing to 2.2 min.", "r²SCAN single point, 16 runs (spin-polarised): from 19 s (22 atoms, 30 k-points, light settings) to 1.8 min (22 atoms, 24 k-points, light settings) on 16 vCPUs, summing to 11 min.", "r²SCAN relaxation, 2 runs (spin-polarised): 54 s (11 atoms, 100 k-points, 7 steps) and 2.9 min (22 atoms, 48 k-points, 8 steps) on 16 vCPUs (Intel Xeon).", "r²SCAN single point with band energies, 3 runs (11 atoms, spin-polarised): from 14 s (48 k-points, bands at 19 k-points) to 66 s (180 k-points, bands at 305 k-points) on 16 vCPUs (Intel Xeon), summing to 2.1 min.", "r²SCAN+SOC single point with band energies (11 atoms, 48 k-points, bands at 19 k-points): 1.9 min on 16 vCPUs (Intel Xeon).", "Together these used 5.1 vCPU-hours."]}}